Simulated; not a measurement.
{"formula": "LaY3V4O16", "space_group": "C222", "property": "large polarons", "method": {"name": "r²SCAN, by Fröhlich's model and Feynman's solution of it, from the band masses, the Born charges and the vibrations at Γ", "program": "dft", "known_error": "In our tests on six simple semiconductors and halides, the electrons' coupling lay within 20% of the value that follows from measurements in five (listed by Devreese, arXiv:cond-mat/0004497) and was half of it in CuCl (whose measured phonon we took from memory), and holes, edges of d or f bands and compounds of Pb, Bi or Po weren't tested."}, "notes": ["Masses are in electron masses, at the polar phonons' energy from each band edge, and α is the Fröhlich coupling. The model leaves out short-range forces, which can trap a carrier whatever its α.", "The remaining notes are on the crystal's structure and ground state.", "In our tests on thirteen oxides of pentavalent V, the gap in r²SCAN was from 13% narrower than the measured one to 30% wider, and more often wider."], "structure": {"cell": {"a": 6.353, "b": 10.169, "c": 10.232}, "sites": [["La", "2a", 0, 0, 0], ["Y", "2c", 0.5, 0, 0.5], ["Y", "4k", 0.25, 0.25, 0.2549], ["V", "2b", 0, 0.5, 0], ["V", "2d", 0, 0, 0.5], ["V", "4k", 0.25, 0.25, 0.7403], ["O", "8l", 0.0745, 0.1621, 0.831], ["O", "8l", 0.0768, 0.3428, 0.6518], ["O", "8l", 0.1656, 0.4064, 0.0931], ["O", "8l", 0.1719, 0.0914, 0.4089]], "relaxed_in": "r²SCAN", "starting_structure": "a guess, made by putting other elements into another crystal's structure, and relaxing or resizing it with learned potentials"}, "values": {"electron_frohlich_coupling": 2.82, "electron_polaron_binding_meV": 185, "electron_polaron_mass_m_e": 2.3, "hole_frohlich_coupling": 5.9, "hole_polaron_binding_meV": null, "hole_polaron_mass_m_e": null, "mean_longitudinal_polar_phonon_meV": 63}, "ground_state": {"method": "r²SCAN", "program": "dft", "energy_above_hull_meV_per_atom": 9, "magnetic_order": "none"}, "notes_on_the_results": {"notes": ["ε∞ is 3.96 and ε₀ is 11.6, and 1/ε∞ − 1/ε₀, as a mean over directions, is 0.166. The longitudinal polar modes that screen most lie between 37 and 118 meV. One mean stands for them only roughly.", "Electrons: the conductivity mass is 1.3, and α uses ⟨√m⟩² = 1.2. Summed over the polar modes, α is 2.82, and with a mean phonon of 63 meV the length √(ħ/2mω) is 7.0 Å. The polaron is bound by 185 meV, and its mass is 2.3.", "Holes: the conductivity mass is 5.5, and α uses ⟨√m⟩² = 5.5. Summed over the polar modes, α is 5.90, and with a mean phonon of 64 meV the length √(ħ/2mω) is 3.3 Å. The polaron is bound by 419 meV, and its mass is 51. With the band's anisotropy, the coupling adds to the polaron's mass, to first order, as α = 7.14 would in a round band. By direction and band, the masses run from about 2.8 to 12 or more, so one mass stands for them only roughly. The polaron's binding and mass count as no value, since so strongly coupled a carrier may well trap itself and hop, which a large polaron's model doesn't describe. Many carriers would lie further from the edge than the band was followed, so the conductivity mass and the polaron's mass are rough.", "Each band within 0.12 eV of an edge is calculated out to 0.4 Å⁻¹ from it, and interpolated smoothly between the calculated directions. The conductivity mass is from the carriers' mean squared speed in those bands, by Boltzmann's weights. Their kT is set to two fifths of the phonons' energy, so that a parabolic band's current would be carried at that energy.", "For the coupling and the range of masses, a band is taken as a parabola in each direction, which understates α and the polaron's mass where it flattens further out. Where it doesn't reach the phonons' energy, the parabola is fitted where it comes nearest to that, and is rough. In the coupling, a split-off band counts by its Boltzmann factor at 300 K, or is left out if it's over 0.04 eV away and flat in some direction. A polaron's mass is the conductivity mass times the factor that Feynman's whole solution gives for the ellipsoid that best fits its band."]}, "run_times": {"this_property": ["r²SCAN DFPT Γ-point phonons, permittivity and Born charges with their ground state (24 atoms, 32 k-points, further k-points of its own for the field's response): 44 s on 16 vCPUs (AMD EPYC).", "r²SCAN single point with band energies (24 atoms, 32 k-points, bands at 56 k-points): 12 s on 16 vCPUs (AMD EPYC).", "Together these used 15 vCPU-minutes."]}}